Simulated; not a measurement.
{"formula": "Fe2Pd8Pt", "space_group": "C2/m", "property": "magnetic ground state among collinear orders", "method": {"name": "r²SCAN", "program": "dft", "known_error": "On metals of V to Ni other than oxides and halides in our tests, it told rightly whether a magnet has a net moment or is an antiferromagnet in 82 of 96, made strong magnets' net moments 14% too large on average, and gave moments to 13 of 22 that have no magnetic order. Its competing phases and elements may have used any of our builds. Put on one zero, their energies agreed within 0.13 meV per atom in nine of ten, but about one magnetic run in fifty ended in another state."}, "notes": ["The moments are spins alone, and a site's is that within a sphere whose radius is about 0.4 of its atom's shortest bond.", "A label such as Pd1 counts that element's sites, in the structure's order.", "The values with spin–orbit coupling rest on a further run, with no atom moved and the spins started along c. All the others leave it out.", "Moments that are too large can reverse the polarisation's sign, as they do in iron.", "r²SCAN puts the magnetic metals Cr, Fe and Co too low in energy beside many of their compounds, so one that has been made can seem unstable, most of all where that element is among its competing phases.", "In our tests r²SCAN made most magnetic metals' net moments too large, a few by over half. A weak moment can be several times too large, and even a large one may not be real."], "caution": "Some of these results are doubtful; see the notes after them.", "values": {"magnetic_order": "ferromagnetic", "kind_of_order_is_decided_in_this_method": true, "net_moment_μB_per_formula_unit": 9.75, "magnetisation_T": 0.71, "site_moments_μB": {"Fe": 3.53, "Pd1": 0.34, "Pd2": 0.33, "Pd3": 0.33, "Pd4": 0.31, "Pt": 0.35}, "spin_polarisation_at_fermi_level_percent": -55, "with_spin_orbit": {"sizes_of_spin_moments_μB": {"Fe": 3.53, "Pd": 0.32, "Pt": 0.32}, "net_spin_moment_μB_per_formula_unit": 9.67}, "without_it_on_the_same_k_points": {"sizes_of_spin_moments_μB": {"Fe": 3.53, "Pd": 0.33, "Pt": 0.35}, "net_spin_moment_μB_per_formula_unit": 9.81}, "list_of_orders": [{"order": "parallel spins", "energy_meV_per_magnetic_atom": 0}, {"order": "spins opposed in none of the Fe–Fe pairs at 2.96 Å, none at 4.61 Å and half at 5.88 Å", "energy_meV_per_magnetic_atom": 13.2}, {"order": "spins opposed in none of the Fe–Fe pairs at 2.96 Å, none at 4.61 Å and all at 5.88 Å", "energy_meV_per_magnetic_atom": 27}, {"order": "spins opposed in none of the Fe–Fe pairs at 2.96 Å, all at 4.61 Å and none at 5.88 Å", "energy_meV_per_magnetic_atom": 54}, {"order": "spins opposed in all of the Fe–Fe pairs at 2.96 Å, none at 4.61 Å and all at 5.88 Å", "energy_meV_per_magnetic_atom": 79}]}, "structure": {"cell": {"a": 13.836, "b": 3.919, "c": 6.204, "beta": 107.31}, "sites": [["Fe", "4i", 0.277, 0, 0.3492], ["Pd", "4i", 0.1, 0, 0.4607], ["Pd", "4i", 0.1813, 0, 0.9156], ["Pd", "4i", 0.3534, 0, 0.793], ["Pd", "4i", 0.4538, 0, 0.2705], ["Pt", "2a", 0, 0, 0]], "relaxed_in": "r²SCAN", "starting_structure": "a calculated one from the Alexandria database"}, "ground_state": {"method": "r²SCAN", "program": "dft", "energy_above_hull_meV_per_atom": 24}, "notes_on_the_results": {"notes": ["By their coarse meshes of k-points, the list's energies can be several meV off.", "The polarisation is averaged over about 0.1 eV, and is negative since it favours the minority spin.", "This is the lowest state found from 15 collinear starts. The list's distances and energies, per Fe, are from rougher runs with fewer k-points, on the structure relaxed from parallel spins. With the two compared states relaxed and with the full k-points, the best other state of short period (spins opposed in none of the pairs at 2.96 Å, none at 4.61 Å and all at 5.88 Å) lies 25 meV per Fe higher. An order that turns over less often, as with two layers up and two down, or unevenly, as with one spin in four, lies closer to parallel spins, at +13.3 meV per Fe with the full k-points, but isn't counted as the best other state. The list leaves out further states, from +63 up."]}}